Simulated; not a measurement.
{"material": "amorphous Ge₂₉Ga₁₈Te₅₃", "family": "selector and phase-change alloys", "design": {"base": "Te", "second": "Ga", "second_percent": 18, "third": "Ge", "third_percent": 29, "fourth": null, "fourth_percent": 0}, "nominal_atomic_percent": {"Ga": 18.0, "Ge": 29.0, "Te": 53.0}, "method": "One cell of this glass, which learned potentials quenched from the melt and DFT then relaxed. One cell's values scatter about the glass's. The melts were cooled under a load, which was chosen to bring six trial glasses near their measured densities. So fast a quench leaves more disorder than a real glass has, and the composition may really crystallise or unmix. VASP then calculated the cells in r²SCAN+rVV10 at one k-point, without spin. A cell counts as relaxed if no force is over 0.15 eV/Å. A learned potential proposes how the ions follow a strain or a field, and directions in which it slides are pinned. That can leave one cell's modulus a fifth too high. The moduli are Voigt's averages, an upper bound. Neighbours are counted within 0.4 Å of the sum of their covalent radii but not across four-membered rings, and their means are over the atoms. The mean bond length averages each kind of bond's median. The formation energy is from the elements' crystals and molecules, whose runs had their own cutoff and k-meshes, with no correction. The electrons' responses are plain r²SCAN's. The spectrum is of independent electrons on a finer mesh, with the empty bands raised by HSE06's shift. Tauc's line is fitted where α is 100,000 to 400,000 per cm. The index is at 1550 nm, from that spectrum alone. The index leaves out the defects' absorption, below the Tauc gap or under 0.25 eV in r²SCAN. A nearly gapless cell's index can be a fifth from the others'.", "check_against_measurements": {"summary": "Against measurements on chalcogenide films and glasses, this method's mean error, and its root-mean-square error in a change, were: density 3% low and 4% (32 cases, and 1 with no value); Young's modulus 14% low and 20% (32 cases); index 7% high and 11% (18 cases); dielectric constant κ 4% high and 24% (8 cases, and 2 with no value); Tauc gap 22% low and 29% (27 cases). Over amorphous materials of all sorts, they were 1% high and 2% for 50 bond lengths, and 1% high and 13% for 53 coordination numbers. Between like materials the Tauc gap did no better than predicting no change. There were too few cases to judge dielectric constant κ. No formation energy or thermal conductivity was compared.", "properties": {"density": {"bar": "met", "least_change_taken_as_resolved": "10%"}, "Young's modulus": {"bar": "missed, with an error in a change of 20%, against a bar of 13% and 44% for predicting no change", "least_change_taken_as_resolved": "22%"}, "refractive index": {"bar": "missed, with an error in a change of 11%, against a bar of 3.5% and 22% for predicting no change", "least_change_taken_as_resolved": "13%"}, "mean bond length": {"bar": "missed, with an error in a change of 2.7% among films, against a bar of 2% and 22% for predicting no change", "least_change_taken_as_resolved": "4%"}, "mean coordination number": {"bar": "missed, with an error in a change of 13% (15% among films), against a bar of 10% and 69% for predicting no change", "least_change_taken_as_resolved": "17%"}}, "failed": {"Tauc gap, between like materials": "an error in a change of 29%, against a bar of 9% and 24% for predicting no change"}}, "atoms_in_the_cell": {"Ga": 18, "Ge": 29, "Te": 53}, "density_g_per_cm3": 5.428, "youngs_modulus_gpa": 31.545, "mean_coordination": 3.08, "mean_bond_length_angstrom": 2.684, "formation_energy_ev_per_atom": -0.098, "static_dielectric_constant": 21.51, "refractive_index": 3.958, "tauc_gap_ev": 0.792, "bulk_modulus_gpa": 24.056, "shear_modulus_gpa": 12.308, "electronic_dielectric_constant": 13.089, "hse06_gap_between_levels_at_gamma_ev": 0.755, "failures": [], "structure_from_the_learned_potential": {"cubic_cell_side_angstrom": 14.578, "positions_angstrom": {"Ga": [[6.154, 8.962, 10.277], [9.918, 2.346, 0.328], [10.791, 1.729, 7.213], [8.322, 8.739, 6.881], [6.414, 4.924, 0.728], [4.121, 8.312, 14.297], [5.994, 4.142, 4.728], [2.027, 10.523, 4.345], [3.792, 1.756, 6.186], [1.027, 7.654, 6.189], [8.934, 11.151, 9.103], [0.646, 8.477, 9.277], [7.121, 5.342, 11.706], [2.792, 4.98, 2.63], [7.213, 0.073, 5.013], [3.822, 13.273, 3.778], [0.614, 12.188, 10.795], [11.868, 9.812, 14.477]], "Ge": [[2.779, 0.77, 11.109], [0.072, 2.122, 4.966], [10.221, 6.269, 14.574], [13.347, 5.063, 11.972], [1.05, 5.118, 8.985], [7.74, 0.937, 12.202], [10.659, 5.287, 8.474], [4.449, 9.757, 1.835], [3.828, 11.996, 12.308], [9.044, 13.671, 9.099], [11.364, 13.284, 5.607], [10.199, 8.871, 3.441], [7.812, 11.878, 12.734], [11.406, 11.189, 3.818], [13.938, 6.995, 3.127], [2.997, 4.722, 12.852], [0.704, 13.57, 14.229], [0.536, 1.795, 11.284], [6.274, 3.008, 12.016], [3.853, 1.14, 3.829], [11.192, 4.224, 3.83], [6.757, 3.207, 7.967], [12.658, 5.823, 14.409], [9.487, 5.564, 12.33], [11.057, 13.381, 0.839], [8.468, 6.454, 7.858], [10.134, 12.745, 13.167], [6.842, 10.6, 2.13], [0.425, 13.472, 6.945]], "Te": [[6.531, 13.452, 11.032], [12.572, 3.429, 6.176], [1.176, 5.438, 4.713], [2.295, 2.41, 2.201], [13.794, 8.163, 0.23], [0.937, 6.687, 11.294], [2.826, 13.169, 9.688], [2.275, 6.336, 0.365], [6.45, 7.008, 13.744], [3.899, 9.113, 11.644], [13.752, 14.063, 4.544], [12.963, 11.653, 1.461], [13.72, 6.752, 7.872], [13.921, 10.713, 9.13], [0.729, 3.267, 13.421], [5.933, 11.978, 14.507], [4.431, 2.597, 10.202], [11.781, 14.045, 8.192], [4.948, 3.006, 14.289], [14.274, 9.514, 4.822], [9.75, 0.845, 4.907], [9.559, 8.732, 0.781], [6.265, 6.358, 9.451], [6.309, 1.916, 3.278], [13.777, 14.211, 11.931], [10.18, 0.105, 11.364], [8.262, 4.509, 5.949], [8.952, 4.557, 1.627], [6.194, 12.235, 4.339], [7.781, 8.457, 4.327], [12.071, 1.171, 1.229], [7.991, 0.565, 0.18], [11.142, 6.777, 10.742], [10.785, 3.34, 12.655], [3.183, 0.044, 13.555], [3.786, 8.653, 4.141], [10.562, 9.904, 7.446], [9.473, 2.875, 9.183], [2.772, 12.362, 6.064], [9.371, 12.488, 2.576], [6.47, 10.353, 8.041], [5.99, 0.571, 7.301], [11.553, 6.853, 4.589], [4.26, 4.29, 6.619], [2.854, 8.356, 7.871], [2.581, 11.753, 1.967], [1.254, 11.129, 13.123], [1.438, 1.482, 7.315], [11.705, 10.958, 12.146], [13.669, 3.241, 9.659], [13.274, 4.334, 1.933], [8.428, 9.63, 11.469], [5.29, 5.863, 2.911]]}}, "structure_relaxed_by_dft": {"cubic_cell_side_angstrom": 14.577, "positions_angstrom": {"Ga": [[6.113, 8.968, 10.284], [9.856, 2.398, 0.253], [10.856, 1.733, 7.242], [8.231, 8.742, 6.896], [6.415, 4.933, 0.697], [4.076, 8.293, 14.336], [6.001, 4.16, 4.7], [1.998, 10.491, 4.386], [3.807, 1.741, 6.195], [1.013, 7.621, 6.192], [9.001, 11.08, 9.139], [0.692, 8.42, 9.31], [7.116, 5.41, 11.676], [2.787, 4.935, 2.652], [7.234, 0.122, 5.097], [3.897, 13.246, 3.828], [0.643, 12.159, 10.882], [11.796, 9.837, 14.445]], "Ge": [[2.781, 0.775, 11.118], [0.099, 2.102, 4.935], [10.228, 6.34, 14.549], [13.306, 4.983, 11.997], [1.074, 5.029, 8.975], [7.672, 0.918, 12.103], [10.589, 5.38, 8.433], [4.5, 9.693, 1.922], [3.874, 11.963, 12.293], [9.036, 13.616, 9.016], [11.353, 13.216, 5.685], [10.261, 8.914, 3.461], [7.776, 11.836, 12.681], [11.446, 11.273, 3.758], [14.009, 7.04, 3.114], [2.997, 4.769, 12.861], [0.784, 13.565, 14.305], [0.524, 1.755, 11.345], [6.253, 3.049, 11.962], [3.895, 1.121, 3.842], [11.268, 4.182, 3.817], [6.729, 3.302, 7.998], [12.67, 5.838, 14.405], [9.5, 5.634, 12.287], [10.98, 13.456, 0.752], [8.327, 6.474, 7.925], [10.082, 12.79, 13.078], [6.921, 10.594, 2.16], [0.431, 13.446, 6.941]], "Te": [[6.521, 13.403, 10.928], [12.599, 3.468, 6.196], [1.127, 5.401, 4.713], [2.342, 2.347, 2.188], [13.754, 8.201, 0.093], [0.965, 6.581, 11.283], [2.787, 13.173, 9.696], [2.216, 6.325, 0.419], [6.431, 7.028, 13.734], [3.854, 9.071, 11.635], [13.742, 14.039, 4.536], [12.908, 11.745, 1.346], [13.732, 6.726, 7.898], [13.977, 10.667, 9.208], [0.759, 3.223, 13.482], [5.911, 11.863, 14.464], [4.257, 2.773, 10.246], [11.867, 14.079, 8.249], [4.979, 2.994, 14.284], [14.228, 9.524, 4.875], [9.779, 0.826, 4.976], [9.504, 8.795, 0.816], [6.084, 6.373, 9.457], [6.374, 1.902, 3.29], [13.796, 14.162, 12.034], [10.119, 0.162, 11.25], [8.235, 4.542, 5.967], [8.952, 4.604, 1.579], [6.293, 12.269, 4.409], [7.8, 8.479, 4.305], [12.029, 1.223, 1.15], [7.942, 0.57, 0.1], [11.218, 6.785, 10.702], [10.72, 3.339, 12.569], [3.264, 0.05, 13.551], [3.746, 8.61, 4.232], [10.563, 9.752, 7.483], [9.463, 2.926, 9.118], [2.793, 12.323, 6.091], [9.365, 12.633, 2.582], [6.444, 10.406, 8.079], [6.0, 0.624, 7.373], [11.626, 6.841, 4.545], [4.201, 4.308, 6.532], [2.88, 8.369, 7.844], [2.648, 11.706, 2.047], [1.341, 11.106, 13.202], [1.452, 1.439, 7.307], [11.662, 10.968, 12.095], [13.716, 3.099, 9.632], [13.346, 4.351, 1.97], [8.44, 9.544, 11.447], [5.282, 5.871, 2.873]]}}, "run_times": ["melt and quench on a learned NEP in LAMMPS, and an anneal on PET-MAD-S 1.6, 6 runs (100 atoms): 785 to 1,007 s each on 4 vCPUs (AMD EPYC, Intel Xeon).", "r²SCAN+rVV10 relaxation in VASP, 6 runs (100 atoms): 436 to 1,224 s each on 16 vCPUs (AMD EPYC, Intel Xeon).", "r²SCAN response to a field in VASP, 4 runs (100 atoms): 2,347 to 3,104 s each on 16 vCPUs (AMD EPYC, Intel Xeon).", "r²SCAN+rVV10 force constants in VASP, 4 runs (100 atoms): 535 to 717 s each on 16 vCPUs (Intel Xeon).", "r²SCAN+rVV10 elastic constants in VASP, 6 runs (100 atoms): 504 to 1,364 s each on 16 vCPUs (AMD EPYC, Intel Xeon).", "HSE06 levels in VASP, 4 runs (100 atoms): 211 to 276 s each on 16 vCPUs (AMD EPYC, Intel Xeon).", "r²SCAN optical spectrum in VASP, 4 runs (100 atoms): 398 to 516 s each on 16 vCPUs (AMD EPYC, Intel Xeon)."]}